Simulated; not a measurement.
{"formula": "Ra3PbSe4", "space_group": "Cmmm", "property": "relaxed structure and formation energy", "method": {"name": "r²SCAN+rVV10", "program": "dft", "known_error": "On compounds with a large volume per atom in our tests, it missed measured formation enthalpies by 0.06 eV per atom and volumes by 1.7% on average."}, "notes": ["A learned potential took the relaxation's first steps, and DFT finished it. No distortion of lower symmetry was looked for, except any that an order of spins or orbitals brings, so the crystal may be unstable against one.", "The values with spin–orbit coupling rest on a further run, with no atom moved. All the others leave it out. In our tests on four compounds of Pb, formation energies lay 0.12 eV per atom below measured enthalpies on average without the coupling, and 0.03 below with it.", "The hull is built from a list of measured and predicted phases of these elements, in the same method. Most of those were relaxed by a learned potential and then loosely by DFT, which in a few left the potential's cell as it was.", "Without spin–orbit coupling, which lowers free atoms of Tl, Pb, Bi and Po, the cohesive energy is too high.", "A label such as Ra1 counts that element's sites, in the structure's order.", "The formation energy is relative to bcc Ra, fcc Pb and trigonal Se.", "Our list of phases has no other structure of this formula, so none was compared.", "Nearly all the compounds of Ra from which the hull is built are copies of like elements' compounds, so a missing competing phase is likelier than usual.", "Radium has no stable isotope, so this crystal is radioactive.", "The gap in r²SCAN+rVV10 is typically 20 to 30% too narrow, by our tests.", "With spin–orbit coupling a gap in r²SCAN+rVV10 is usually too narrow, so it needn't be nearer the real one than the gap without."], "structure": {"cell": {"a": 9.387, "b": 13.277, "c": 4.709}, "sites": [["Ra", "2a", 0, 0, 0], ["Ra", "4f", 0.25, 0.25, 0.5], ["Pb", "2b", 0.5, 0, 0], ["Se", "4h", 0.2635, 0, 0.5], ["Se", "4i", 0, 0.2574, 0]], "relaxed_in": "r²SCAN+rVV10", "before_relaxation": {"source": "a guess, made by putting other elements into another crystal's structure, with its cell estimated from like compounds, by learned potentials and a fit to DFT's volumes", "space_group": "Cmmm", "cell": {"a": 9.451, "b": 13.382, "c": 4.751}, "sites": [["Ra", "2a", 0, 0, 0], ["Ra", "4f", 0.25, 0.25, 0.5], ["Pb", "2b", 0.5, 0, 0], ["Se", "4h", 0.2662, 0, 0.5], ["Se", "4i", 0, 0.2581, 0]]}}, "values": {"formation_energy_eV_per_atom": -1.822, "energy_above_hull_meV_per_atom": 34, "cohesive_energy_eV_per_atom": 4.19, "band_gap_eV": 2.48, "gap_is_direct": false, "least_direct_gap_eV": 2.5, "density_g_per_cm3": 6.8, "volume_Å3_per_atom": 36.69, "magnetic_order": "none", "formation_energy_with_spin_orbit_eV_per_atom": -1.793, "band_gap_with_spin_orbit_eV": 1.98, "least_direct_gap_with_spin_orbit_eV": 2.09, "dimensions_of_bonding": 3, "is_polar": false, "nearest_neighbours_Å": {"Pb–Se": 3.22, "Ra–Se": 3.32}, "neighbours": {"Ra1": "6 Se at 3.42 Å [RaSe₆ octahedron]", "Ra2": "6 Se (2 at 3.32 and 4 at 3.33 Å) [RaSe₆ octahedron, angles 87 to 93°]", "Pb": "6 Se (2 at 3.22 and 4 at 3.24 Å) [PbSe₆ octahedron, angles 87 to 93°]", "Se1": "2 Pb at 3.24 Å and 4 Ra (2 at 3.32 and 2 at 3.42 Å)", "Se2": "1 Pb at 3.22 Å and 5 Ra (4 at 3.33 and 1 at 3.42 Å)"}, "lowest_mixture_of_other_formulas": [{"formula": "RaSe", "space_group": "Fm-3m", "share_of_atoms": 0.75, "formation_energy_eV_per_atom": -2.251, "structure_is_by_analogy": true}, {"formula": "PbSe", "space_group": "Fm-3m", "share_of_atoms": 0.25, "formation_energy_eV_per_atom": -0.669, "structure_is_from": "the Materials Project"}], "energy_above_that_mixture_meV_per_atom": 34}, "notes_on_the_results": {"notes": ["Through its 6 Se, Ra1 shares edges with 10 Ra and 2 Pb, and corners with 6 Pb. Through its 6 Se, Ra2 shares edges with 8 Ra and 4 Pb, and corners with 6 Ra (Ra–Se–Ra 176 to 177°). Through its 6 Se, Pb shares edges with 10 Ra and 2 Pb, and corners with 6 Ra.", "The relaxed crystal is itself among the listed phases, one built by analogy with a form of Ba₃PbSe₄.", "No moments survive from a start with parallel spins.", "The band gap is indirect, from the zone-boundary point k = (0.5, 0.5, 0.5) to the zone-boundary point k = (0.5, 0.5, 0). The least direct gap lies at the zone-boundary point k = (0.5, 0.5, 0). Here k is in the reciprocal axes of the conventional cell."]}, "run_times": {"relaxation_and_ground_state": ["The learned potential PET-MAD, first guess at the structure, which DFT may not use (8 atoms): 17 s on 4 vCPUs (AMD EPYC).", "r²SCAN+rVV10 single point, 2 runs (8 atoms): 9 s (24 k-points) and 48 s (32 k-points, spin-polarised) on 4 vCPUs.", "r²SCAN+rVV10 relaxation (8 atoms, 32 k-points, 7 steps): 61 s on 4 vCPUs (AMD EPYC).", "r²SCAN+rVV10 relaxation (8 atoms, 120 k-points, 4 steps): 17 s on 16 vCPUs (AMD EPYC).", "r²SCAN+rVV10 single point with band energies, 2 runs (8 atoms, 32 k-points): 7 s (bands at 80 k-points) and 48 s (bands at 65 k-points) on 16 vCPUs.", "r²SCAN+rVV10+SOC single point with band energies, 2 runs (8 atoms, 24 k-points): 24 s (bands at 8 k-points) and 9.1 min (with a search for the band edges over many further k-points) on 16 vCPUs.", "Together these used 3.0 vCPU-hours."]}}